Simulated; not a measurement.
{"step": "RhCl(CO)2* → Rh(CO)2* + Cl*", "covered_by": "CH3*, 8 in the cell, or 7.5 a nm²", "face": "Rh(211)", "about": "Part of a network of reactions for the thermal atomic layer deposition of Rh on itself. The slab was cut from the crystal at rev-vdW-DF2's lattice (a = 3.811 Å), and is 8.4 Å thick, with its lowest 50% of atoms held. It has (111) terraces three atoms wide, between (100) steps. In rev-vdW-DF2's tests of this slab with Cl, CO and an adatom, a finer k-mesh than the energies' moved an energy of adsorption by up to 0.02 eV (1.3%), a wider cell (where the site was the same) by 0.006 eV (0.4%), and more held layers by 0.03 eV (1.7%), where the percentages are of those energies' mean size. The clean slab has no moment in rev-vdW-DF2, but r²SCAN+rVV10 has a magnetic state that is 2 meV an atom lower, which isn't used.", "method": "Plane-wave PAW DFT in our DFT code. rev-vdW-DF2 made the structures and vibrations, from starts that learned potentials proposed, and r²SCAN+rVV10, optB88-vdW and RPBE are single points on those structures. optB88-vdW is close kin to rev-vdW-DF2, so their agreement shows little. RPBE has no dispersion, so it binds large fragments too weakly, to the slab and to each other. A star marks what is adsorbed. Energies are electronic, with no zero-point energy unless they say so. PET-MAD ran with D3 dispersion. The slab is Rh72, with its lowest 36 atoms held, in a cell of 1.07 nm² by 25 Å, with a dipole correction. Its k-mesh is 2×2 shifted for structures and 3×3 for energies, which are extrapolated from a Gaussian smearing of 0.2 eV. Each energy had a search for lower electronic states. rev-vdW-DF2's also tested for a magnet, and the other methods have spin only where it found one. In a bond or a structure the slab's atoms are marked (s) and the layer's (l), and z is from the slab's highest atom under the layer alone. Atoms count as bonded within 1.22 times the sum of their covalent radii plus 0.1 Å, and hollows of different stacking aren't told apart. Wavenumbers are with the slab held still, so by the reduced mass the stretch of a bond to one of its atoms is too low, by up to about half where that atom is much the lighter. The layer is held still too, so the stretch of a heavy atom's bond to one of its light atoms can be several times too low. The layer's copies are spectators, and whatever the equation names is added to them. Every structure has that same count, which stay whole on the slab but are arranged anew, and its energy is taken against the layer alone, as its own search arranged it, which needn't be the lowest way. What is added can squeeze the spectators into the rest of a small cell, which can cost more than on a wide face at this coverage. Only a metal atom that is added, bare or in a complex, may bond to spectators, and not if one of its ligands is their like. Any other bond to one counts as another species, and so as another step. Whether such a layer would form, or last at a process's temperature, isn't tested here. Each reactant and product is at its lowest found, in a cell of its own with the whole layer. But RhCl(CO)2* was sought by landing the free molecule, so a lower form may lie behind a barrier. A path may pass through such a form, and the values still count from the given one.", "the_layer_alone_in_rev-vdW-DF2": {"copies_by_their_bonds": {"C to 1 Rh": 6, "C to 2 Rh; H to 1 Rh": 2}}, "search": "The learned potential PET-MAD began 18 scans and 40 guesses with the bonds half made, tried tops in 64 further arrangements of the spectators, and refined the lowest. DFT tried 3 of its lowest paths, and a lower one may exist. Moves between sites, of the spectators too, are taken to be faster than the step.", "known_errors": ["Against 15 barriers of small molecules on Ru, Rh, Ir and NiAl, derived from measurements (three are those of functionals that match molecular beams, one of them RPBE), the mean absolute error was 0.41 eV (46% of the mean size) in rev-vdW-DF2, 0.50 (55%) in r²SCAN+rVV10, 0.35 (39%) in optB88-vdW and 0.16 (18%) in RPBE. On average rev-vdW-DF2 put the 7 from the gas 0.56 eV (77%) too low, the 5 splittings on the surface 0.29 eV (31%) too low and the 3 recombinations 0.28 eV (22%) too high. In rev-vdW-DF2, 29 differences between them of over 0.2 eV (0.87 on average) were 58% off, and 86% had the right sign. So rev-vdW-DF2 missed our pass mark (0.2 eV and 25%, with differences under 50% off and 85% right in sign). RPBE met it. Trends between faces are barely tested. No measured case had a halogen, a precursor or a large ligand, or was on Mo or a silicide.", "In all 26 whole reactions that were checked against tabulated enthalpies (of metal halides, carbonyls and RuO₄), all four methods put the way from the gaseous precursor to the film too far uphill, by a mean 1.6 to 1.9 eV a molecule (47% to 57% of the mean size). Their spread doesn't show this error, and how it's shared among the steps is unknown.", "That check is of clean faces. Among spectators only two values were checked, water's binding among O on Ru and CO's barrier to burning among O on Rh (with 0.44 of a layer, against the measured 0.5), and the mean absolute error was 0.18 eV (20% of the mean size) in rev-vdW-DF2, 0.33 (37%) in r²SCAN+rVV10, 0.18 (21%) in optB88-vdW and 0.27 (30%) in RPBE. These are too few for a pass.", "A lower arrangement may exist. A fragment that is no step's reactant has seldom had such a start.", "Of 161 random states and tops on covered faces, a search twice as long from another seed found one lower by over 0.1 eV for 29 (18%), by 1.12 eV at most, and only a higher one for 25. It found one for 1 of the 2 that had none.", "In 14 random cases with no spin in the narrower cells, VASP's r²SCAN+rVV10 gave the saddles' heights over their two ends within 0.008 eV of this program's on average (1.0% of their mean size), and 0.04 eV at worst."], "outcome": "The top is a saddle that was converged on DFT's forces, with a negative curvature along its mode. DFT relaxations from its two sides gave the structures before and after it. Those could stop at 0.05 eV/Å, so either may be a shelf and no true minimum.", "top_above_the_reactants_eV": {"covered": {"rev-vdW-DF2": 0.33, "r²SCAN+rVV10": 0.4, "optB88-vdW": 0.17, "RPBE": 0.23, "range": "0.23 eV, 81% of their mean size (0.23 eV without RPBE)"}}, "top_above_the_free_molecule_eV": {"covered": {"rev-vdW-DF2": -1.65, "r²SCAN+rVV10": -2.2, "optB88-vdW": -1.53, "RPBE": 1.19, "range": "3.39 eV, 206% of their mean size (0.67 eV without RPBE)", "signs": "differ, but only by RPBE's"}}, "entrance": "PET-MAD pressed the molecule through the layer onto the slab and lifted it off in several ways, and DFT relaxed only the highest point of the lowest one or two, with the height of its centre held and springs that keep its bonds from stretching far, which can raise it. A point whose layer then moved by over 0.8 Å is passed over, so the easiest way in may be lower. It lay 5.5 Å from the slab, and at -0.22 eV against the free molecule in rev-vdW-DF2. So no clear barrier over the gas was seen, but the potential may hide one further in.", "rates": {"about": "By transition-state theory, at kT/h over the highest in free energy of the top and the two sides, with no tunnelling, diffusion or count of equivalent paths. Where two fragments meet, a constant is per site, and is to be multiplied by both coverages. The adsorbate's atoms vibrate harmonically on a rigid slab, with imaginary modes and those under 50 cm⁻¹ raised to that, which understates the entropy of what is loosely bound. They leave out the layer's own vibrations and the entropy of its arrangements. The products apart have no energy here, so no rise to them is counted.", "°C": [200, 300, 400], "forward": {"rev-vdW-DF2_zero_point_change_to_the_top_eV": -0.01, "rev-vdW-DF2_prefactor_over_the_top_at_300_°C_per_s": "3.2e+12", "log10_rate_constant_per_s": {"rev-vdW-DF2": [9.1, 9.7, 10.1], "r²SCAN+rVV10": [8.4, 9.1, 9.6], "optB88-vdW": [10.9, 11.2, 11.4], "RPBE": [10.2, 10.6, 10.9], "range": [2.5, 2.1, 1.8], "range_without_RPBE": [2.5, 2.1, 1.8]}}, "from_the_gas": {"about": "Of an ideal gas that is trapped at every collision, and then either leaves or takes this step, on 15 sites a nm². It assumes a free way to where the path begins, which may be a ready hole in the layer, so the real chance may be orders of magnitude lower.", "collisions_per_site_and_s_at_10_Pa": [5800.0, 5300.0, 4900.0], "log10_chance_per_collision_if_the_way_in_is_free": {"rev-vdW-DF2": [0.0, 0.0, 0.0], "r²SCAN+rVV10": [0.0, 0.0, 0.0], "optB88-vdW": [0.0, 0.0, 0.0], "RPBE": [-20.3, -18.0, -16.3], "range": [20.3, 18.0, 16.3], "range_without_RPBE": [0.0, 0.0, 0.0]}}}, "in_rev-vdW-DF2": {"apart": {"RhCl(CO)2*": "Rh to 5 Rh; C to 1 Rh (×2); Cl to 1 Rh"}, "along_the_path": {"before": {"eV_against_the_top_on_the_structures_mesh": -0.04, "parting_Rh1–Cl6_Å": 2.51, "bonded": "Rh to 5 Rh; C to 1 Rh (×2); Cl to 1 Rh"}, "top": {"eV_against_the_top_on_the_structures_mesh": 0.0, "parting_Rh1–Cl6_Å": 2.8, "bonded": "Rh to 5 Rh; C to 1 Rh (×2); Cl to 2 Rh"}, "after": {"eV_against_the_top_on_the_structures_mesh": -0.07, "parting_Rh1–Cl6_Å": 3.37, "bonded": "Rh to 5 Rh; C to 1 Rh (×2); Cl to 2 Rh"}}, "at_the_top": {"bonds_to_the_slab_Å": {"Rh1–Rh(s)": [2.6, 2.61, 2.61, 2.62, 2.65], "C2–Rh(s)": [2.07], "C4–Rh(s)": [2.05], "Cl6–Rh(s)": [2.35, 2.78]}, "own_bonds_Å": {"Rh1–C2": 1.96, "C2–O3": 1.17, "Rh1–C4": 1.96, "C4–O5": 1.18, "Rh1–Cl6": 2.8}, "bader_charge_e": -0.64, "bader_charges_e": {"Rh1": 0.29, "C2": 0.87, "O3": -1.09, "C4": 0.83, "O5": -1.11, "Cl6": -0.44}, "work_function_eV": {"the_layer_alone": 4.63, "with_it": 5.27}, "wavenumbers_cm-1": "3 112 121 143 146 174 180 207 232 244 305 363 429 441 462 494 1785 1838", "to_the_nearest_spectators_Å": ["C4–H(l) 2.29", "O5–H(l) 2.32", "Cl6–H(l) 2.36"], "structure_Å": "Rh1 0.00 0.00 0.69; C2 0.61 -1.46 1.85; O3 1.10 -1.57 2.91; C4 1.34 1.24 1.40; O5 1.78 1.56 2.45; Cl6 -2.47 0.32 1.96; Rh(s) -0.98 0.94 -1.54; Rh(s) 1.17 -0.81 -1.48; Rh(s) 1.51 1.72 -0.58; Rh(s) -0.32 -2.62 0.40; Rh(s) -2.35 -0.81 -0.09; Rh(s) -4.41 0.95 0.06; H(l) 3.10 -0.15 1.87; H(l) 2.49 3.76 2.50; H(l) -1.32 2.34 1.55"}}, "notes": ["On the clean face's lowest proposed path DFT found no saddle, as it only falls towards the products, so there is no top to compare.", "In RPBE the reactant lies above the free molecule at this structure, so barriers and rates from that state mean little there."], "doubts": ["Some of these results are doubtful; see the notes after them."], "notes_on_the_results": {"doubts": ["In rev-vdW-DF2 2 of 5 starts of RhCl(CO)2* on the clean face didn't stay as they were. The lowest of those became Rh(CO)2* + Cl*, 0.30 eV below the given state, which may be short-lived.", "On PET-MAD 28 of 112 starts of RhCl(CO)2* on the clean face broke up, so it may split as it lands. Its state is only the lowest that stayed whole.", "On a rigid slab the saddle has no imaginary mode, so its lowest one is left out of the rates."]}, "run_times": ["a search for a fragment's layers with the learned potential PET-MAD (136 atoms): 6,248 s on 16 vCPUs (AMD EPYC).", "anneals by molecular dynamics, and relaxations with a learned potential, and not DFT (104 atoms): 113 s on one shared H100.", "relaxations with a learned potential, and not DFT (104 atoms): 2 s on one shared H100.", "rev-vdW-DF2 relaxation of a slab in our DFT code, 5 runs (104 atoms): 213 to 650 s each on 16 vCPUs (AMD EPYC, Intel Xeon).", "rev-vdW-DF2 single point on a slab in our DFT code, with a search for lower electronic states, 3 runs (104 to 110 atoms): 39 to 1,141 s each on 16 vCPUs (AMD EPYC, Intel Xeon).", "a search for a fragment's poses with the learned potential PET-MAD (78 atoms): 1,270 s on 16 vCPUs (AMD EPYC).", "a search for a step's saddles with the learned potential PET-MAD, 2 runs (78 to 110 atoms): 686 to 2,030 s each on 16 vCPUs (Intel Xeon).", "a search for a fragment's poses among spectators with the learned potential PET-MAD (110 atoms): 1,047 s on 16 vCPUs (Intel Xeon).", "rev-vdW-DF2 search for a saddle and its ends in our DFT code, with the learned potential PET-MAD choosing the steps (110 atoms): 1,281 s on 16 vCPUs (AMD EPYC).", "r²SCAN+rVV10 single point on a slab in our DFT code, with a search for lower electronic states, 2 runs (104 to 110 atoms): 170 to 203 s each on 16 vCPUs (AMD EPYC).", "optB88-vdW single point on a slab in our DFT code, with a search for lower electronic states, 2 runs (104 to 110 atoms): 80 to 253 s each on 16 vCPUs (AMD EPYC, Intel Xeon).", "RPBE single point on a slab in our DFT code, with a search for lower electronic states, 2 runs (104 to 110 atoms): 59 to 123 s each on 16 vCPUs (AMD EPYC, Intel Xeon).", "rev-vdW-DF2 force constants of an adsorbate by finite differences in our DFT code (110 atoms): 2,844 s on 16 vCPUs (Intel Xeon)."]}